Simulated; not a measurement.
{"formula": "Sr3AuN", "space_group": "Pm-3m", "property": "plasma frequency and Fermi velocity", "method": {"name": "r²SCAN+rVV10", "program": "The DFT code and BoltzTraP2 26.3.1", "known_error": "In our tests on 28 metals, its plasma frequencies missed the measured ones by 13% in the median and were mostly too high, most of all in the magnets Fe and FeSn, at 1.7 and 2.6 times the measured."}, "notes": ["BoltzTraP2 interpolated the bands from 70 irreducible k-points. The sums over the Fermi surface are at 300 K, without spin–orbit coupling. The plasma frequency is Drude's, unscreened. All electrons are taken to have one mean free path λ, which isn't calculated. Correlations that make electrons heavier are left out."], "values": {"plasma_frequency_eV": 3.22, "rms_fermi_velocity_1e5_m_per_s": 4.7, "resistivity_times_mean_free_path_1e-16_ohm_m2": 24.0}, "structure": {"cell": {"a": 5.133}, "sites": [["Sr", "3c", 0, 0.5, 0.5], ["Au", "1a", 0, 0, 0], ["N", "1b", 0.5, 0.5, 0.5]], "relaxed_in": "r²SCAN+rVV10", "starting_structure": "a calculated one from the Alexandria database"}, "ground_state": {"method": "r²SCAN+rVV10", "program": "dft", "energy_above_hull_meV_per_atom": 96, "magnetic_order": "none"}, "notes_on_the_results": {"notes": ["On their own k-mesh, these sums have 0.49 states per eV and atom at the Fermi level."]}, "run_times": {"this_property": ["r²SCAN+rVV10 single point with band energies, 2 runs (5 atoms, 500 k-points): 8 s (bands at 35 k-points) and 9 s (bands at 70 k-points) on 4 vCPUs (Intel Xeon).", "r²SCAN+rVV10 single point with band energies (5 atoms, 500 k-points, bands at 320 k-points): 7 s on 16 vCPUs (AMD EPYC).", "BoltzTraP2, band interpolation and Boltzmann transport, 2 runs (5 atoms, 3 bands): 5 s (35 irreducible k-points) and 6 s (70 irreducible k-points) on 4 vCPUs (AMD EPYC).", "Together these used 3.7 vCPU-minutes."]}}